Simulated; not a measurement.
{"formula": "InNbO3", "space_group": "R-3", "property": "lattice thermal conductivity", "of": {"temperature_K": 300}, "method": {"name": "the phonons' Boltzmann equation with three-phonon, four-phonon and isotope scattering, and wave-like tunnelling between branches, on forces from r²SCAN+rVV10", "program": "The DFT code, phono3py 4.13 and FourPhonon 1.3, with our own scripts for the force constants", "known_error": "Our test against measurement left out runs that failed such a check."}, "notes": ["The crystal is taken as perfectly ordered, and any mixing of its elements on one kind of site, as in a solid solution, would usually lower the conductivity, and greatly if their masses differ widely.", "Wavevectors q are in the reciprocal axes of the conventional cell.", "The remaining notes are on the crystal's structure and ground state.", "The gap of an oxide of Zn, Cd, In or tetravalent Sn in r²SCAN+rVV10 is often half the real one."], "caution": "Some of these results are doubtful; see the notes after them.", "values": {"conductivity_W_per_m_K": null}, "structure": {"cell": {"a": 5.273, "c": 20.936}, "sites": [["In", "6c", 0, 0, 0.1206], ["Nb", "6c", 0, 0, 0.3418], ["O", "18f", 0.0033, 0.3739, 0.9478]], "relaxed_in": "r²SCAN+rVV10", "starting_structure": "a calculated one from the Open Quantum Materials Database"}, "ground_state": {"method": "r²SCAN+rVV10", "program": "dft", "energy_above_hull_meV_per_atom": 87, "magnetic_order": "none"}, "notes_on_the_results": {"notes": ["The conductivity isn't settled, since much of the heat would pass by tunnelling between modes, which this method overestimates in a crystal of weakly bound layers, chains or molecules.", "The solution itself came to 1.37 W/(m K), as a mean over directions. That and the figures below may be far off, and count as no values. The force constants were fitted to the forces in 142 randomly displaced supercells, with Born charges found by perturbation theory with r²SCAN.", "By direction, the solution came to 1.80 W/(m K) in the plane of a and b, and 0.50 along c. The lowest isn't settled, since much of it is tunnelling between modes, which this method overestimates across weakly bound layers or chains.", "The heat capacity is 1.96 MJ/(m³ K). In displacements as large as classical thermal motion's, the cubic forces are 15% of the harmonic ones. The strongest bonds set that figure, which says little of a loosely held atom. Over all the modes, most of which carry little heat, the phonons' widths are on average 5.4% of their frequencies. Four-phonon collisions make 15% of the scattering of those that carry the heat.", "Half of the heat is carried by phonons below 41 cm⁻¹, and nine tenths below 300, in a spectrum that reaches 766. Half is carried by free paths of over 5.5 nm, in modes that hold 1.7% of the heat capacity. Half is carried by phonons that are faster than 2.1 km/s, and half by those that live longer than 3.5 ps. These medians follow whichever modes still carry the heat, so more scattering can raise them.", "By frequency, in steps of 50 cm⁻¹ from zero, the shares of the heat are 56, 8, 5, 4, 8, 9, 3, 1, 1 and 2%, with 4% above 500. By branch, counted from the lowest at each wavevector, the first 6 carry 13, 20, 26, 1, 2 and 1%, and the other 24 together 38%.", "These are the 8 modes with the largest shares of the heat on this mesh of 1,089 wavevectors, each with its number of equivalent wavevectors, its frequency, speed and lifetime, and their joint share: branch 3 at q = (1/11, 0, 0), ×6, 33 cm⁻¹, 4.7 km/s, 13 ps, 7.2%; branch 3 at q = (0, 1/11, 1/3), ×6, 34 cm⁻¹, 4.5 km/s, 11 ps, 4.2%; branch 3 at q = (1/11, 0, 1/3), ×6, 36 cm⁻¹, 4.5 km/s, 9.3 ps, 3.9%; branch 2 at q = (1/11, 0, 0), ×6, 17 cm⁻¹, 2.5 km/s, 21 ps, 3.3%; branch 3 at q = (0, 0, 1/3), ×2, 11 cm⁻¹, 2.0 km/s, 74 ps, 2.0%; branch 2 at q = (1/11, 0, 1/3), ×6, 18 cm⁻¹, 2.3 km/s, 17 ps, 1.8%; branch 1 at q = (1/11, 0, 0), ×6, 10 cm⁻¹, 1.5 km/s, 29 ps, 1.6%; branch 2 at q = (0, 1/11, 1/3), ×6, 20 cm⁻¹, 2.5 km/s, 12 ps, 1.5%. The modes nearest Γ also stand for the longer waves that the mesh misses, so their shares, and those of the lowest frequencies, depend on the mesh.", "It would be 15% higher without four-phonon scattering, the same with one isotope of each element, and 1% lower by relaxation times, which treat every collision as resisting the flow. Tunnelling between modes gives 22% of it, or 0.30 W/(m K), which is left out of the shares of the heat above. Our own correction for the longest sound waves, which phono3py's mesh samples poorly, gives 9% of the conductivity. In grains of 100 nm, whose walls scatter every phonon, it is 1.20 W/(m K), or 88% as much. That includes 0.30 W/(m K) of tunnelling, which was calculated again with the walls' scattering added to the modes' widths. Of the heat in those grains, tunnelling aside, half is carried below 53 cm⁻¹ and nine tenths below 318, and the lowest three branches carry 52%. Tunnelling isn't calculated again for the mean values without four-phonon scattering and with one isotope of each element, but is held at 0.30 W/(m K).", "By the fitted force constants, the lowest optical mode at Γ is 65 cm⁻¹, moving the atoms mostly perpendicular to c, with 99% of its kinetic energy on In; and the lowest mode of the waves that double the cell, at q = (0, 0, 3/2), is 26 cm⁻¹, moving the atoms mostly perpendicular to c, with 39% of its kinetic energy on In, 39% on Nb and 22% on O. Under 40 cm⁻¹ the fit can be off by tens of cm⁻¹, and can hide a weak instability. A mode can be low because its atoms are heavy, so these shares needn't show which atom is held most loosely.", "At 300 K its phonons are strongly damped. Heat then also shifts their frequencies, which is left out, and can change the value by a third or more.", "A separate calculation of its harmonic spectrum, by frozen waves, found no imaginary mode at its own wavevectors.", "The remaining notes are on the crystal's structure and ground state.", "The crystal's relaxation moved far from the starting structure."]}, "run_times": {"this_property": ["Drawing of randomly displaced supercells: 2 s on 4 vCPUs (AMD EPYC).", "r²SCAN+rVV10 single point, 128 runs: from 7 s (30 atoms, 16 k-points) to 29 s (50 atoms, 3×3×3 k-mesh) on 16 vCPUs, summing to 27 min.", "r²SCAN+rVV10 single point, 18 runs (30 atoms, 12 k-points): 16 to 23 s each on 4 vCPUs (AMD EPYC), summing to 6.3 min.", "r²SCAN DFPT permittivity and Born charges with their ground state (10 atoms, 196 k-points, further k-points of its own for the field's response): 34 s on 16 vCPUs (Intel Xeon).", "phono3py and FourPhonon, phonon Boltzmann transport with three-phonon scattering and randomly sampled four-phonon processes, after a fit of force constants to given forces (10 atoms, 1,089 three-phonon q-points): 7.3 min on 16 vCPUs (AMD EPYC).", "Together these used 9.7 vCPU-hours."]}}